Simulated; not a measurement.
{"formula": "HNO3", "space_group": "P2_1/c", "property": "electric field gradients and quadrupole couplings", "method": {"name": "r²SCAN+rVV10", "program": "dft", "known_error": "In our tests on 74 crystals, 83 quadrupole couplings of various elements lay typically 10% from the measured ones, and within 25% four times in five, though small ones can be far off."}, "notes": ["The gradients are for atoms at rest. Vzz is the tensor's principal value of largest size. A coupling is the size of eQVzz/h, for the isotope's tabulated quadrupole moment Q (Stone, IAEA, INDC(NDS)-0833, 2021). A site's number counts its element's sites in the structure's order.", "Our tests had no ²H, and no ¹⁴N in a molecule. Where water or a CH₃, NH₃ or NH₄ group turns, a measured coupling is an average, and can be far smaller.", "The remaining notes are on the crystal's structure and ground state.", "In a crystal of molecules, the gap in r²SCAN+rVV10 was typically 35 to 45% narrower than by G₀W₀ in our tests."], "caution": "Some of these results are doubtful; see the notes after them.", "values": {"sites": {"N1": {"Vzz_1e21_V_per_m2": 1.95, "asymmetry": 0.14, "Vzz_axis": "towards a neighbouring O", "isotope": "14N", "quadrupole_coupling_size_MHz": 0.962, "highest_NQR_line_MHz": 0.755}, "N2": {"Vzz_1e21_V_per_m2": 1.89, "asymmetry": 0.11, "Vzz_axis": "towards a neighbouring O", "isotope": "14N", "quadrupole_coupling_size_MHz": 0.934, "highest_NQR_line_MHz": 0.727}, "H1": {"Vzz_1e21_V_per_m2": 2.55, "asymmetry": 0.25, "isotope": "2H", "quadrupole_coupling_size_MHz": 0.176, "highest_NQR_line_MHz": 0.143}, "H2": {"Vzz_1e21_V_per_m2": 2.53, "asymmetry": 0.25, "isotope": "2H", "quadrupole_coupling_size_MHz": 0.175, "highest_NQR_line_MHz": 0.142}, "O1": {"Vzz_1e21_V_per_m2": 20.2, "asymmetry": 0.87, "isotope": "17O", "quadrupole_coupling_size_MHz": 12.5, "highest_NQR_line_MHz": 3.38}, "O2": {"Vzz_1e21_V_per_m2": 21.7, "asymmetry": 0.43, "isotope": "17O", "quadrupole_coupling_size_MHz": 13.4, "highest_NQR_line_MHz": 3.89}, "O3": {"Vzz_1e21_V_per_m2": -21.0, "asymmetry": 0.85, "isotope": "17O", "quadrupole_coupling_size_MHz": 13.0, "highest_NQR_line_MHz": 3.53}, "O4": {"Vzz_1e21_V_per_m2": -21.1, "asymmetry": 0.84, "isotope": "17O", "quadrupole_coupling_size_MHz": 13.0, "highest_NQR_line_MHz": 3.54}, "O5": {"Vzz_1e21_V_per_m2": 20.3, "asymmetry": 0.86, "isotope": "17O", "quadrupole_coupling_size_MHz": 12.6, "highest_NQR_line_MHz": 3.4}, "O6": {"Vzz_1e21_V_per_m2": 21.7, "asymmetry": 0.43, "isotope": "17O", "quadrupole_coupling_size_MHz": 13.5, "highest_NQR_line_MHz": 3.9}}}, "structure": {"cell": {"a": 7.28, "b": 8.362, "c": 7.884, "beta": 122.47}, "sites": [["N", "4e", 0.0152, 0.2362, 0.2364], ["N", "4e", 0.4845, 0.0758, 0.7232], ["H", "4e", 0.0239, 0.039, 0.7524], ["H", "4e", 0.4934, 0.1997, 0.2179], ["O", "4e", 0.0851, 0.1174, 0.1988], ["O", "4e", 0.0949, 0.1243, 0.7168], ["O", "4e", 0.1135, 0.7396, 0.212], ["O", "4e", 0.3898, 0.583, 0.5972], ["O", "4e", 0.4041, 0.5455, 0.1228], ["O", "4e", 0.4208, 0.2122, 0.616]], "relaxed_in": "r²SCAN+rVV10", "starting_structure": "a calculated one from the Materials Project"}, "ground_state": {"method": "r²SCAN+rVV10", "program": "dft", "energy_above_hull_meV_per_atom": 0, "magnetic_order": "none"}, "notes_on_the_results": {"notes": ["By Löwdin's projections, N1's p orbital along the axis of Vzz holds 0.98 electrons, and the two across it 1.06 each on average; N2's p orbital along the axis of Vzz holds 0.98 electrons, and the two across it 1.06 each on average. These counts move charge from anions to cations, so they compare only between sites with like neighbours, and to about 0.03 electron. In our tests an imbalance of under 0.2 electron followed the gradient poorly.", "Where the asymmetry is near 1, Vzz's sign and axis say little."]}, "run_times": {"this_property": ["r²SCAN+rVV10 single point with electric field gradients (40 atoms, 90 k-points): 14 s on 16 vCPUs (AMD EPYC).", "r²SCAN+rVV10 single point (40 atoms, 90 k-points): 22 s on 16 vCPUs (AMD EPYC).", "Together these used 9.6 vCPU-minutes."]}}